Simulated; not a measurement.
{"formula": "La3SnO3", "space_group": "C2/m", "property": "magnetic moments under pressure", "method": {"name": "r²SCAN, from cells of slightly less and more volume with the shape and atoms relaxed, at 0 K", "program": "dft", "known_error": "In our tests of r²SCAN on three strongly magnetic metals, the net moment's fall with pressure was within 12% of the measured one in two of them, but three times too small in YFe₂, and in 29 crystals whose d ln m/d ln V was 1 or more, another meta-GGA found no magnetic order in half, and typically differed by a factor of two in the rest."}, "notes": ["The values leave out spin–orbit coupling.", "The remaining notes are on the crystal's structure and ground state.", "Without a U, r²SCAN can turn an insulating oxide or halide with moments into a metal."], "caution": "The crystal's structure or ground state is in some doubt; see the notes after the results.", "values": {"log_moment_slope_with_log_volume": -4.4, "hydrostatic_bulk_modulus_GPa": 79.3}, "structure": {"cell": {"a": 14.472, "b": 4.007, "c": 12.637, "beta": 120.35}, "sites": [["La", "4i", 0.1263, 0, 0.3987], ["La", "4i", 0.1228, 0, 0.9389], ["La", "4i", 0.3442, 0, 0.2961], ["Sn", "4i", 0.3874, 0, 0.8308], ["O", "4i", 0.0629, 0, 0.6923], ["O", "4i", 0.3085, 0, 0.0939], ["O", "4i", 0.3335, 0, 0.4857]], "relaxed_in": "r²SCAN", "starting_structure": "a guess, made by putting other elements into another crystal's structure, and relaxing or resizing it with learned potentials"}, "ground_state": {"method": "r²SCAN", "program": "dft", "energy_above_hull_meV_per_atom": 0, "magnetic_order": "ferromagnetic"}, "notes_on_the_results": {"notes": ["With 2% less and more volume (steps of 0.02 in ln V), and the shape and atoms relaxed, in the same magnetic order, the pressure changes by +1.65 and −1.52 GPa, which is a bulk modulus of 79.3 GPa. Each 1% of volume changes a by 0.33%, b by 0.13% and c by 0.44%, and the angles too.", "The integral of the spin density's size, which is 0.07 μB per atom, changes by +8.98% when squeezed and by −8.63% when stretched, so d ln m/d ln V is −4.40. The net moment changes by +0.045 and −0.041 μB per formula unit.", "The remaining notes are on the crystal's structure and ground state.", "DFT often gives a metal weak moments that the real one lacks, so this one's may not be real."]}, "run_times": {"this_property": ["r²SCAN relaxation in a fixed cell, 9 runs (14 atoms, 288 k-points, spin-polarised): from 2.2 min (3 steps) to 6.2 min (6 steps) on 16 vCPUs, summing to 34 min."]}}